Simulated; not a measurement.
{"formula": "La2CoPt", "space_group": "Amm2", "property": "Bader charges", "method": {"name": "r²SCAN, with Bader's analysis of the density", "program": "our DFT code", "known_error": "In our tests on over 100 crystals, our DFT code's and VASP's mean charges of an element differed by 0.01 e in the median, and by about 0.3 e at most, in perchlorates, where our DFT code's match a calculation with all the electrons."}, "notes": ["Sites are numbered by element in the order of the structure's list, and are given only where an element's atoms differ by 0.05 e or more.", "A Bader charge is not an oxidation state: in a salt it's usually smaller, and in an alloy it also counts how the atoms share the space.", "Our own script averages the atoms' charges, and gives any maximum of the density on a bond between two like atoms of a non-metal or metalloid to those atoms.", "Electrons between the atoms, as in an electride, count as an atom's unless the density has a maximum there.", "The values leave out spin–orbit coupling.", "The remaining notes are on the crystal's structure and ground state.", "r²SCAN puts the magnetic metals Cr, Fe and Co too low in energy beside many of their compounds, so one that has been made can seem unstable, most of all where that element is among its competing phases.", "r²SCAN can give a metal moments that are too large, or that the real one lacks, and can choose the wrong order."], "structure": {"cell": {"a": 4.495, "b": 3.959, "c": 10.876}, "sites": [["La", "2a", 0, 0, 0], ["La", "2b", 0.5, 0, 0.2802], ["Co", "2a", 0, 0, 0.7265], ["Pt", "2b", 0.5, 0, 0.5662]], "relaxed_in": "r²SCAN", "starting_structure": "a calculated one from the Open Quantum Materials Database"}, "values": {"mean_charges_e": {"La": 1.26, "Co": -0.93, "Pt": -1.6}, "charges_of_unlike_sites_e": {"La1": 1.3, "La2": 1.23}, "mean_basin_volumes_Å3": {"La": 23.2, "Co": 22.1, "Pt": 28.2}}, "ground_state": {"method": "r²SCAN", "program": "our DFT code", "energy_above_hull_meV_per_atom": 132, "magnetic_order": "antiferromagnetic"}, "run_times": {"this_property": ["Our DFT code, r²SCAN single point with Bader charges (8 atoms, 432 k-points, spin-polarised): 51 s on 16 vCPUs (AMD EPYC)."]}}